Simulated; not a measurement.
{"formula": "NaTlBr4", "space_group": "Cmcm", "property": "relaxed structure and formation energy", "method": {"name": "r²SCAN+rVV10", "program": "dft"}, "notes": ["The values with spin–orbit coupling rest on a further run, with no atom moved. All the others leave it out.", "The hull is built from a list of measured and predicted phases of these elements, in the same method. Most of those were relaxed by a learned potential and then loosely by DFT, which in a few left the potential's cell as it was.", "Without spin–orbit coupling, which lowers free atoms of Tl, Pb, Bi and Po, the cohesive energy is too high.", "A label such as Br1 counts that element's sites, in the structure's order.", "The formation energy is relative to bcc Na, hcp Tl and solid Br₂.", "The gap of a halide in r²SCAN+rVV10 is typically 25 to 35% too narrow, by our tests."], "values": {"formation_energy_eV_per_atom": -0.959, "energy_above_hull_meV_per_atom": 25, "cohesive_energy_eV_per_atom": 2.53, "band_gap_eV": 1.89, "gap_is_direct": true, "least_direct_gap_eV": 1.89, "density_g_per_cm3": 4.64, "volume_Å3_per_atom": 32.64, "magnetic_order": "none", "formation_energy_with_spin_orbit_eV_per_atom": -0.952, "band_gap_with_spin_orbit_eV": 1.81, "least_direct_gap_with_spin_orbit_eV": 1.81, "dimensions_of_bonding": 3, "is_polar": false, "nearest_neighbours_Å": {"Tl–Br": 2.56, "Na–Br": 2.91}, "neighbours": {"Na": "6 Br at 2.91 Å [NaBr₆ octahedron, angles 86 to 94°]", "Tl": "4 Br (2 at 2.56 and 2 at 2.64 Å) [TlBr₄ tetrahedron, angles 99 to 123°]", "Br1": "1 Tl at 2.56 Å and 1 Na at 2.91 Å", "Br2": "1 Tl at 2.64 Å and 2 Na at 2.91 Å"}, "lowest_mixture_of_other_formulas": [{"formula": "TlBr3", "space_group": "C2/m", "share_of_atoms": 0.667, "formation_energy_eV_per_atom": -0.577, "structure_is_by_analogy": true}, {"formula": "NaBr", "space_group": "Fm-3m", "share_of_atoms": 0.333, "formation_energy_eV_per_atom": -1.8, "structure_is_from": "the Materials Project"}], "energy_above_that_mixture_meV_per_atom": 25}, "structure": {"cell": {"a": 7.995, "b": 11.542, "c": 8.49}, "sites": [["Na", "4a", 0, 0, 0], ["Tl", "4c", 0, 0.358, 0.25], ["Br", "8f", 0, 0.2517, 0.5153], ["Br", "8g", 0.249, 0.0068, 0.25]], "relaxed_in": "r²SCAN+rVV10", "before_relaxation": {"source": "a calculated one from the Alexandria database", "space_group": "C222_1", "cell": {"a": 8.859, "b": 10.466, "c": 10.469}, "sites": [["Na", "4b", 0, 0.1924, 0.25], ["Tl", "4a", 0.3778, 0, 0], ["Br", "8c", 0.0329, 0.2871, 0.9908], ["Br", "8c", 0.2215, 0.021, 0.7868]]}}, "notes_on_the_results": {"notes": ["DFT reaches this structure both by itself and after a learned potential has taken the relaxation's first steps. No distortion of lower symmetry was looked for, except any that an order of spins or orbitals brings, so the crystal may be unstable against one.", "The crystal's relaxation began in space group C222_1 with 12 atoms in the primitive cell, and ended within 0.03 Å of the higher symmetry of space group Cmcm.", "Through its 6 Br, Na shares edges with 2 Na, and corners with 6 Tl. Through its 4 Br, Tl shares corners with 6 Na.", "Another structure of this formula, one built by analogy with a form of NaInBr₄, in space group P2_12_12_1, lies 10 meV per atom below the crystal. That structure has a formation energy of −0.969 eV per atom and 31.6 Å³ per atom, and is listed with 24 atoms in its primitive cell. On its own mesh of k-points, that structure's gap is 2.0 eV in r²SCAN+rVV10.", "No moments survive from a start with parallel spins.", "The band gap is direct, at Γ."], "on_the_method": {"known_error": "On compounds with a large volume per atom in our tests, it missed measured formation enthalpies by 0.06 eV per atom and volumes by 1.7% on average. Its competing phases and elements may have used any of our builds. Put on one zero, their energies agreed within 0.13 meV per atom in nine of ten, but about one magnetic run in fifty ended in another state."}}, "run_times": {"relaxation_and_ground_state": ["The learned potential PET-MAD, first guess at the structure, which DFT may not use (12 atoms): 13 s on 4 vCPUs (AMD EPYC).", "r²SCAN+rVV10 single point, 3 runs (12 atoms): from 11 s (16 k-points) to 60 s (32 k-points, spin-polarised) on 4 vCPUs (Intel Xeon), summing to 2.1 min.", "r²SCAN+rVV10 relaxation, 3 runs (12 atoms): from 7 s (36 k-points, 2 steps) to 33 s (32 k-points, 19 steps) on 16 vCPUs (Intel Xeon), summing to 55 s.", "r²SCAN+rVV10 relaxation, 2 runs (12 atoms, 16 k-points): 15 s (2 steps) and 77 s (16 steps) on 4 vCPUs (Intel Xeon).", "r²SCAN+rVV10 single point with band energies (12 atoms, 36 k-points, bands at 54 k-points): 11 s on 16 vCPUs (Intel Xeon).", "r²SCAN+rVV10 single point with band energies (12 atoms, 36 k-points, bands at 4 k-points): 17 s on 4 vCPUs (Intel Xeon).", "r²SCAN+rVV10+SOC single point with band energies (12 atoms, 16 k-points, bands at 11 k-points): 12 s on 16 vCPUs (Intel Xeon).", "Together these used 37 vCPU-minutes."]}}